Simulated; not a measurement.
{"formula": "Pt4GaBi5", "space_group": "C2/m", "property": "Bader charges", "method": {"name": "r²SCAN, with Bader's analysis of the density", "program": "our DFT code", "known_error": "In our tests on over 100 crystals, our DFT code's and VASP's mean charges of an element differed by 0.01 e in the median, and by about 0.3 e at most, in perchlorates, where our DFT code's match a calculation with all the electrons."}, "notes": ["Sites are numbered by element in the order of the structure's list, and are given only where an element's atoms differ by 0.05 e or more.", "A Bader charge is not an oxidation state: in a salt it's usually smaller, and in an alloy it also counts how the atoms share the space.", "Our own script averages the atoms' charges, and gives any maximum of the density on a bond between two like atoms of a non-metal or metalloid to those atoms.", "Electrons between the atoms, as in an electride, count as an atom's unless the density has a maximum there.", "The values leave out spin–orbit coupling."], "values": {"mean_charges_e": {"Pt": -0.82, "Ga": 0.82, "Bi": 0.49}, "charges_of_unlike_sites_e": {"Pt1": -0.85, "Pt2": -0.78}, "mean_basin_volumes_Å3": {"Pt": 21.8, "Ga": 11.5, "Bi": 29.4}}, "structure": {"cell": {"a": 19.209, "b": 4.075, "c": 7.076, "beta": 117.52}, "sites": [["Pt", "4i", 0.1453, 0, 0.2768], ["Pt", "4i", 0.4703, 0, 0.7598], ["Ga", "2a", 0, 0, 0], ["Bi", "2c", 0, 0, 0.5], ["Bi", "4i", 0.3109, 0, 0.4159], ["Bi", "4i", 0.3665, 0, 1.0162]], "relaxed_in": "r²SCAN", "starting_structure": "a calculated one from the Alexandria database"}, "ground_state": {"method": "r²SCAN", "program": "our DFT code", "energy_above_hull_meV_per_atom": 119, "magnetic_order": "none"}, "run_times": {"this_property": ["Our DFT code, r²SCAN single point with Bader charges (10 atoms, 405 k-points): 13 s on 16 vCPUs (AMD EPYC)."]}}